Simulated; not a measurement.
{"formula": "GaN", "space_group": "P6_3mc", "property": "point defect", "of": {"defect": "Mn on Ga's site"}, "method": {"name": "HSE06 supercell at one k-point, with the atoms relaxed from where r²SCAN left them after a search in PBEsol, and corrected for its size, with r²SCAN's changes of energy in a larger supercell of 140 atoms", "program": "VASP 6.6.1, with our DFT code for the band gap and the permittivities, and pydefect 0.10.1 for the correction", "known_error": "Twelve levels of V to Ni in five semiconductors, none an oxide or halide, lay 0.2 eV too near the valence band on average and up to 0.75; those tests had no larger supercell and no relaxation in the hybrid. This method failed a later check on 3d metals on a host atom's site, though it would have passed without the cases in Ge. It missed 10 of 29 measured levels, and we allowed at most a fifth. With each missed one put at a band edge, it was off by 22% of the gap on average, and a guess of mid-gap by 22%. That leaves out 16 more, which it hadn't settled or hadn't been run for. Of the 14 in hosts other than Ge it missed 1, and was off by 9%, against that guess's 22%."}, "notes": ["Charges from +4 to −2 were calculated, in a supercell of 72 atoms whose images lie 9.5 Å apart. There, at one mean-value k-point, away from Γ, VASP relaxed 36 defect structures with PBEsol, and then, with r²SCAN, the best at each charge that the defect held. A relaxation stops, often at its first step in the second functional, once it is predicted to gain under 4 meV more in the first or 8 meV in the second, and that gain is counted. One that runs out of steps may have up to 50 meV left. The size correction (after Kumagai and Oba) uses a static permittivity of 9.6 to 10.6 by axis.", "Where Mn has a partly filled d or f shell, its levels are less sure, since its starting structures and spins are r²SCAN's, and a hybrid too can misplace such a shell.", "Only the nearest neighbours are listed, so longer bonds may be left out.", "The remaining notes are on the crystal's structure and ground state.", "The gap in r²SCAN is typically 20 to 30% too narrow, by our tests."], "caution": "Some of these results are doubtful; see the notes after them.", "structure": {"cell": {"a": 3.183, "c": 5.183}, "sites": [["Ga", "2b", "1/3", "2/3", 0], ["N", "2b", "1/3", "2/3", 0.3768]], "relaxed_in": "r²SCAN", "starting_structure": "a calculated one from the Materials Project"}, "values": {"host_band_gap_eV": 3.2, "stable_charges": [2, 1, 0, -1], "transition_levels": [{"charges": "+2/+1", "above_valence_band_eV": 0.48, "below_conduction_band_eV": 2.72}, {"charges": "+1/0", "above_valence_band_eV": 0.91, "below_conduction_band_eV": 2.29}, {"charges": "0/-1", "above_valence_band_eV": 1.61, "below_conduction_band_eV": 1.59}], "capture_of_a_carrier": {"charge_before": -1, "captures": "hole", "zero_phonon_line_eV": 1.61, "relaxation_energy_eV": 0.57, "mean_phonon_energy_meV": 67, "huang_rhys_factor": 8.5, "classical_barrier_to_nonradiative_capture_eV": 0.48, "emission_peak_if_radiative_eV": 1.04, "emission_width_at_300_K_eV": 0.49}}, "measured": ["Measured on GaN (P63mc): defect level above the valence band 1.8 eV (for Mn, acceptor ionization energy).", "Measured on GaN (P63mc): defect level below the conduction band 1.9 eV (film, for Mn, acceptor, optical threshold, approximate, optical absorption)."], "ground_state": {"method": "r²SCAN", "program": "our DFT code", "energy_above_hull_meV_per_atom": 0, "magnetic_order": "none"}, "notes_on_the_results": {"notes": ["VASP then relaxed the perfect cell and six of the defect's structures in HSE06, on the same lattice. The perfect cell's atoms hardly moved. The valence-band top is the perfect cell's highest level, moved by r²SCAN's step from its k-point to the true top, and the gap of 3.2 eV is HSE06's by our DFT code.", "With r²SCAN, VASP also relaxed the states that are stable or nearly so in a larger supercell, of 140 atoms whose images lie 12.2 Å apart, and corrected them likewise. That changed their energies by +0.01 eV at +2, +0.12 eV at +1, +0.11 eV at 0 and −0.03 eV at −1. HSE06 wasn't run in that cell, and its energies at those charges are given the same changes. A still larger cell might move a level by up to as much again, either way.", "As the Fermi level rises through the gap, the defect's charge goes from +2 to +1, then 0, then −1. (+2/+1) lies 0.48 eV above the valence-band top and 2.72 eV below the conduction-band bottom. (+1/0) lies 0.91 eV above the valence-band top and 2.29 eV below the conduction-band bottom. (0/−1) lies 1.61 eV above the valence-band top and 1.59 eV below the conduction-band bottom.", "Counting from the valence-band top, the study from r²SCAN's energies, in the same gap, has (+2/+1) at 0.92 eV; (+1/0) at 1.36 eV; (0/−1) at 1.95 eV.", "At a charge of +2, with two unpaired electrons and 83% of the atoms' spin on one Mn, it has 4 N at 1.81 Å, where Ga had 4 N at 1.95 Å. At a charge of +1, with three unpaired electrons and 88% of the atoms' spin on one Mn, it has 4 N at 1.88 to 1.92 Å, where Ga had 4 N at 1.95 Å. At a charge of 0, with four unpaired electrons and 93% of the atoms' spin on one Mn, it has 4 N at 1.95 to 2.01 Å, where Ga had 4 N at 1.95 Å. At a charge of −1, with five unpaired electrons and 95% of the atoms' spin on one Mn, it has 4 N at 2.07 Å, where Ga had 4 N at 1.95 Å.", "The defect's own relaxation in HSE06 gained 0.14 eV at +4, 0.00 eV at +2, 0.01 eV at +1, 0.01 eV at 0, 0.01 eV at −1 and 0.03 eV at −2.", "At a charge of −1 the defect can capture a hole from the valence-band top, which frees 1.61 eV. The atoms then move, by 1.2 amu^½ Å in mass-weighted distance, and give 0.57 eV to phonons, so the emission peaks at 1.04 eV. Of that relaxation, 0.17 eV is the correction for the cell's size, mostly for the ions' polarisation beyond it. The motion and its forces are only those within the cell. By the forces that set off that motion, the phonons' mean energy is 67 meV, and so the Huang–Rhys factor is 8.5. That makes the band 0.46 eV wide at half its height in the cold, and 0.49 eV at 300 K. The two states' parabolas cross 0.48 eV up, which is the classical barrier to capture without light. Any error in HSE06's gap passes into these energies. Stiff modes rule the phonons' mean energy, so the Huang–Rhys factor is a lower bound. This isn't the light of a transition within Mn's own d or f shells, which wasn't calculated. In our one test, HSE06 put the emission of C in GaN 0.6 eV too low.", "HSE06 often makes so wide a gap too narrow, by a few tenths of an eV or, in the widest, by over 2 eV, so levels may lie further from one edge or both than is given, and one just inside the true gap may be missed."]}, "run_times": {"this_property": ["Our DFT code, r²SCAN single point (4 atoms, 245 k-points): 5 s on 4 vCPUs (AMD EPYC).", "Our DFT code, HSE06 single point (4 atoms, 245 k-points): 9 s on 16 vCPUs (AMD EPYC).", "Our DFT code, r²SCAN single point with band energies (4 atoms, 486 k-points, bands at 4 k-points): 3 s on 4 vCPUs (AMD EPYC).", "Our DFT code, r²SCAN DFPT Γ-point phonons, permittivity and Born charges with their ground state (4 atoms, 486 k-points, 486-point k-mesh for the density and further k-points of its own for the field's response): 17 s on 4 vCPUs (AMD EPYC).", "pydefect, finite-size charge corrections, 44 runs: 2 to 3 s each on 4 vCPUs, summing to 90 s.", "Its runs, timed or not, include those on the perfect crystal, and the semilocal search for the defect's structures."]}}